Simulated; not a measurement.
{"formula": "AlSb", "space_group": "F-43m", "property": "point defect", "of": {"defect": "Be on Al's site"}, "method": {"name": "HSE06 supercell at one k-point, with the atoms relaxed from where r²SCAN+rVV10 left them after a search in PBEsol, and corrected for its size, with r²SCAN+rVV10's changes of energy in a larger supercell of 128 atoms", "program": "VASP 6.6.1, with our DFT code for the band gap and the permittivities, and pydefect 0.10.1 for the correction", "known_error": "Only two deep acceptors' levels were checked, which were 0.06 and 0.13 eV deeper than measured; those tests had no larger supercell and no relaxation in the hybrid."}, "notes": ["Charges from +1 to −1 were calculated, in a supercell of 54 atoms whose images lie 13.1 Å apart. There, at one mean-value k-point, away from Γ, VASP relaxed six defect structures with PBEsol, and then, with r²SCAN+rVV10, the best at each charge that the defect held. A relaxation stops, often at its first step in the second functional, once it is predicted to gain under 4 meV more in the first or 8 meV in the second, and that gain is counted. One that runs out of steps may have up to 50 meV left. The size correction (after Kumagai and Oba) uses a static permittivity of 11.4.", "Only the nearest neighbours are listed, so longer bonds may be left out.", "A shallow level's depth isn't the hybrid's own, since the model takes its mass and permittivity from the study in r²SCAN.", "The remaining notes are on the crystal's structure and ground state.", "The gap in r²SCAN+rVV10 is typically 20 to 30% too narrow, by our tests.", "With spin–orbit coupling a gap in r²SCAN+rVV10 is usually too narrow, so it needn't be nearer the real one than the gap without."], "caution": "Some of these results are doubtful; see the notes after them.", "structure": {"cell": {"a": 6.158}, "sites": [["Al", "4a", 0, 0, 0], ["Sb", "4c", 0.25, 0.25, 0.25]], "relaxed_in": "r²SCAN+rVV10", "starting_structure": "a measured one from the Crystallography Open Database"}, "values": {"host_band_gap_eV": 1.76, "stable_charges": [0, -1], "transition_levels": [{"charges": "0/-1", "above_valence_band_eV": 0.06, "below_conduction_band_eV": 1.71, "kind": "shallow acceptor"}]}, "ground_state": {"method": "r²SCAN+rVV10", "program": "our DFT code", "energy_above_hull_meV_per_atom": 0, "magnetic_order": "none"}, "notes_on_the_results": {"notes": ["VASP then relaxed the perfect cell and two of the defect's structures in HSE06, on the same lattice but without dispersion forces. The perfect cell's atoms hardly moved. The valence-band top is the perfect cell's highest level, moved by r²SCAN's step from its k-point to the true top, and the gap of 1.8 eV is HSE06's by our DFT code. These values leave out spin–orbit coupling, which narrows the ground state's gap by 0.21 eV.", "With r²SCAN+rVV10, VASP also relaxed the states that are stable or nearly so in a larger supercell, of 128 atoms whose images lie 17.4 Å apart, and corrected them likewise. That changed their energies by −0.02 eV at −1. HSE06 wasn't run in that cell, and its energies at those charges are given the same changes.", "As the Fermi level rises through the gap, the defect's charge goes from 0 to −1. (0/−1) is shallow: no deeper state of its hole was found, and a hydrogen-like model with a calculated band mass of 0.54 free-electron masses binds it by roughly 0.056 eV. No positive state was found to be stable in the gap.", "Counting from the valence-band top, the study from r²SCAN+rVV10's energies, in the same gap, has (0/−1) shallow, about 0.056 eV from the valence-band top by a hydrogen-like model.", "At a charge of −1, it has 4 Sb at 2.49 Å, where Al had 4 Sb at 2.67 Å.", "In HSE06 some of the charge is in a band at a charge of 0, so that state is left out.", "The defect's own relaxation in HSE06 gained 0.01 eV at −1.", "These further numbers aren't settled. A state at a charge of 0 isn't counted, since some of the charge is in a band. If it is counted, then by HSE06's own states, at 0 and −1, (0/−1) lies 0.18 eV above the valence-band top. The energy of so spread a hole depends on the cell. At its one k-point, the perfect crystal's highest filled level lies 0.09 eV below the valence-band top, and the hole gains up to 0.08 eV by exchange with itself."]}, "run_times": {"this_property": ["Our DFT code, r²SCAN single point, 2 runs (2 atoms): 2 s (6×6×6 k-mesh) and 2 s (9×9×9 k-mesh) on 4 vCPUs (AMD EPYC).", "Our DFT code, r²SCAN single point with band energies, 3 runs (2 atoms): from 2 s (6×6×6 k-mesh, bands at 46 k-points) to 3 s (6×6×6 k-mesh, bands at 19 k-points) on 4 vCPUs (AMD EPYC), summing to 7 s.", "Our DFT code, HSE06 single point with band energies (2 atoms, 6×6×6 k-mesh, bands at 3 k-points): 6 s on 16 vCPUs (AMD EPYC).", "Our DFT code, r²SCAN DFPT Γ-point phonons, permittivity and Born charges with their ground state (2 atoms, 6×6×6 k-mesh, 11×11×11 k-mesh for the density and further k-points of its own for the field's response): 11 s on 4 vCPUs (AMD EPYC).", "pydefect, finite-size charge corrections, 7 runs: 2 to 3 s each on 4 vCPUs, summing to 16 s.", "Its runs, timed or not, include those on the perfect crystal, and the semilocal search for the defect's structures."]}}